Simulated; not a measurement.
{"formula": "Mn5Pt6Ga", "space_group": "Immm", "property": "plasma frequency and Fermi velocity", "method": {"name": "r²SCAN", "program": "The DFT code and BoltzTraP2 26.3.1", "known_error": "In our tests on 28 metals, its plasma frequencies missed the measured ones by 13% in the median and were mostly too high, most of all in the magnets Fe and FeSn, at 1.7 and 2.6 times the measured."}, "notes": ["BoltzTraP2 interpolated the bands from 1319 irreducible k-points. The sums over the Fermi surface are at 300 K, without spin–orbit coupling. The plasma frequency is Drude's, unscreened. All electrons are taken to have one mean free path λ, which isn't calculated. Correlations that make electrons heavier are left out.", "These are the figures of the magnetic order that is given, and can change much with that order.", "The remaining notes are on the crystal's structure and ground state.", "A non-collinear magnetic order, of which none was calculated, may be lower.", "r²SCAN can give a metal moments that are too large, or that the real one lacks, and can choose the wrong order.", "r²SCAN's large moments on Mn made several metals' volumes over 5% too large in our tests."], "caution": "The crystal's structure or ground state is in some doubt; see the notes after the results.", "values": {"plasma_frequency_eV": 4.53, "rms_fermi_velocity_1e5_m_per_s": 6.43, "resistivity_times_mean_free_path_1e-16_ohm_m2": 16.2, "lowest_plasma_frequency_eV": 2.97, "highest_plasma_frequency_eV": 6.31, "resistivity_times_mean_free_path_along_best_axis_1e-16_ohm_m2": 9.16, "resistivity_times_mean_free_path_along_worst_axis_1e-16_ohm_m2": 30.8, "spin_polarisation_of_current_percent": -4}, "structure": {"cell": {"a": 4.036, "b": 7.218, "c": 12.134}, "sites": [["Mn", "2a", 0, 0, 0], ["Mn", "4i", 0, 0, 0.3255], ["Mn", "4j", 0.5, 0, 0.1627], ["Pt", "4h", 0, 0.2395, 0.5], ["Pt", "8l", 0, 0.2553, 0.1654], ["Ga", "2d", 0.5, 0, 0.5]], "relaxed_in": "r²SCAN", "starting_structure": "a calculated one from the Alexandria database"}, "ground_state": {"method": "r²SCAN", "program": "dft", "energy_above_hull_meV_per_atom": 19, "magnetic_order": "ferrimagnetic", "kind_of_order_is_decided_in_this_method": false}, "notes_on_the_results": {"notes": ["The plasma frequency is 6.31 eV along b, 3.59 along a and 2.97 along c, with a root mean square of 4.53.", "The resistivity times λ is 9.16 × 10⁻¹⁶ Ω m² along b, 23.1 along a and 30.8 along c, with a harmonic mean of 16.2.", "The mean plasma frequency is 3.14 eV for the majority spin and 3.26 eV for the minority spin, which add in squares. In these sums the two spins have 0.14 and 0.14 states per eV and atom, with root-mean-square velocities of 6.39 and 6.46 × 10⁵ m/s. With one relaxation time, the current's spin polarisation is 4%, in favour of the minority spin.", "The remaining notes are on the crystal's structure and ground state.", "The magnetic order is undecided, since the lowest states are too close to rank with confidence."]}, "run_times": {"this_property": ["r²SCAN single point with band energies, 11 runs (12 atoms, 480 k-points, spin-polarised): from 36 s (bands at 93 k-points) to 2.2 min (bands at 320 k-points) on 16 vCPUs, summing to 12 min.", "BoltzTraP2, band interpolation and Boltzmann transport, 4 runs (12 atoms): from 9 s (10 bands, 192 irreducible k-points) to 28 s (11 bands, 1,319 irreducible k-points) on 4 vCPUs (Intel Xeon), summing to 66 s.", "Together these used 3.3 vCPU-hours."]}}